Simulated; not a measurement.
{"series": "Capture at the levels of S_O–F_i in monoclinic HfO₂", "what_changes": "the charge", "about": "These values are gathered from the members' own records, and the series may have further members that aren't given here. A pair of members is compared in the methods that have both. The methods disagree on it if two put it in opposite orders, each by more than any stated margin, and it's otherwise too close to tell if one is within that margin. Signs are counted likewise. A percentage is null where the mean size is within the margin. Agreement between methods doesn't show that they're right.", "quantities": [{"quantity": "the level above the valence band, in eV", "methods_and_checks": ["DFT, in supercells of 120 to 224 sites, with the screened hybrid HSE06, r²SCAN with 1/ε∞ of exact exchange (DD-r²SCAN), the middle-range hybrid HISS and plain r²SCAN. Each has its own band edges and its own curves, along the line between the two charges' minima. A small v is a vacancy. HSE06's levels passed their lab check, missing 55 measured ones, mostly in Si, Ge and GaN, by 0.13 eV on average (10% of the gap), while HISS's and r²SCAN's failed it. HSE06's differences within a host missed by 0.14 eV, nearly their own mean size, its only three in oxides were about 0.4 eV too shallow, and no gate oxide or silicon nitride was checked."], "members": [{"member": "(+3/+2)", "note": "It lies on site 2 of O's 2 kinds (3 Hf at a mean 2.08 Å in the crystal). Its own record has further notes. In S_O–F_i(+3), S has left its site. In S_O–F_i(+2), S has left its site. The search for starts, in HSE06 or r²SCAN, met a state well under its own lowest S_O–F_i(+3), at this charge or another, in which the host had rearranged further or another defect had formed. That state wasn't taken as a start. The search for starts, in HSE06 or r²SCAN, met a state well under its own lowest S_O–F_i(+2), at this charge or another, in which the host had rearranged further or another defect had formed. That state wasn't taken as a start.", "HSE06": 1.52, "DD-r²SCAN": 1.89, "HISS": 2.12, "r²SCAN": 0.6}, {"member": "(+2/+1)", "note": "It lies on site 2 of O's 2 kinds (3 Hf at a mean 2.08 Å in the crystal). Its own record has further notes. In S_O–F_i(+2), S has left its site. In S_O–F_i(+1), S has left its site. The search for starts, in HSE06 or r²SCAN, met a state well under its own lowest S_O–F_i(+2), at this charge or another, in which the host had rearranged further or another defect had formed. That state wasn't taken as a start.", "HSE06": 1.77, "DD-r²SCAN": 2.2, "HISS": 2.26, "r²SCAN": 1.08}, {"member": "(+1/0)", "note": "It lies on site 2 of O's 2 kinds (3 Hf at a mean 2.08 Å in the crystal). 0 is never the stable charge. Its own record has further notes. In S_O–F_i(+1), S has left its site. In S_O–F_i(0), S has left its site.", "HSE06": 3.24, "DD-r²SCAN": 3.59, "HISS": 3.83, "r²SCAN": 2.36}], "agreement": {"margin": 0.03, "all methods": {"on_each_member's_sign": {"disagree": 0}, "on_each_pair's_order": {"disagree": 0}}, "DD-r²SCAN against HSE06": {"on_each_member's_sign": {"disagree": 0}, "on_each_pair's_order": {"disagree": 0}, "mean_difference": 0.383, "mean_absolute_difference_as_percent_of_the_mean_size": 17.6, "mean_absolute_difference_in_changes_between_members_as_percent_of_their_mean_size": 4.7}, "HISS against HSE06": {"on_each_member's_sign": {"disagree": 0}, "on_each_pair's_order": {"disagree": 0}, "mean_difference": 0.56, "mean_absolute_difference_as_percent_of_the_mean_size": 25.7, "mean_absolute_difference_in_changes_between_members_as_percent_of_their_mean_size": 6.4}, "r²SCAN against HSE06": {"on_each_member's_sign": {"disagree": 0}, "on_each_pair's_order": {"disagree": 0}, "mean_difference": -0.83, "mean_absolute_difference_as_percent_of_the_mean_size": 38.1, "mean_absolute_difference_in_changes_between_members_as_percent_of_their_mean_size": 13.4}}}, {"quantity": "the mean of the two charges' relaxation energies, in eV", "methods_and_checks": ["DFT, in supercells of 120 to 224 sites, with the screened hybrid HSE06, r²SCAN with 1/ε∞ of exact exchange (DD-r²SCAN), the middle-range hybrid HISS and plain r²SCAN. Each has its own band edges and its own curves, along the line between the two charges' minima. A small v is a vacancy. These missed their lab check: 20 in HSE06, mostly in GaN, were too large by 0.17 eV on average (53% of their mean), as an offset and not a factor, though changes within a host were good to 28%."], "members": [{"member": "(+3/+2)", "note": "It lies on site 2 of O's 2 kinds (3 Hf at a mean 2.08 Å in the crystal). Its own record has further notes. In S_O–F_i(+3), S has left its site. In S_O–F_i(+2), S has left its site.", "HSE06": 2.16, "DD-r²SCAN": 2.26, "HISS": 2.43, "r²SCAN": 1.94}, {"member": "(+2/+1)", "note": "It lies on site 2 of O's 2 kinds (3 Hf at a mean 2.08 Å in the crystal). Its own record has further notes. In S_O–F_i(+2), S has left its site. In S_O–F_i(+1), S has left its site.", "HSE06": 1.3, "DD-r²SCAN": 1.34, "HISS": 1.39}, {"member": "(+1/0)", "note": "It lies on site 2 of O's 2 kinds (3 Hf at a mean 2.08 Å in the crystal). 0 is never the stable charge. Its own record has further notes. In S_O–F_i(+1), S has left its site. In S_O–F_i(0), S has left its site.", "HSE06": 2.26, "DD-r²SCAN": 2.35, "HISS": 2.49, "r²SCAN": 2.06}]}, {"quantity": "the classical barrier to capturing an electron, in eV, where the level is in the gap and the curves give one under 2.5", "methods_and_checks": ["DFT, in supercells of 120 to 224 sites, with the screened hybrid HSE06, r²SCAN with 1/ε∞ of exact exchange (DD-r²SCAN), the middle-range hybrid HISS and plain r²SCAN. Each has its own band edges and its own curves, along the line between the two charges' minima. A small v is a vacancy. These missed their lab check: half of 16 in HSE06 were 0.12 to 2.3 eV where the measured activation energy is under 0.09, so a high one doesn't show that the real capture is slow."], "members": [{"member": "(+3/+2)", "note": "It lies on site 2 of O's 2 kinds (3 Hf at a mean 2.08 Å in the crystal). Its own record has further notes. In S_O–F_i(+3), S has left its site. In S_O–F_i(+2), S has left its site."}, {"member": "(+2/+1)", "note": "It lies on site 2 of O's 2 kinds (3 Hf at a mean 2.08 Å in the crystal). Its own record has further notes. In S_O–F_i(+2), S has left its site. In S_O–F_i(+1), S has left its site. HSE06's and DD-r²SCAN's rest on an extended curve."}, {"member": "(+1/0)", "note": "It lies on site 2 of O's 2 kinds (3 Hf at a mean 2.08 Å in the crystal). 0 is never the stable charge. Its own record has further notes. In S_O–F_i(+1), S has left its site. In S_O–F_i(0), S has left its site. HSE06's, DD-r²SCAN's, HISS's and r²SCAN's rest on an extended curve.", "HSE06": 0.0, "DD-r²SCAN": 0.07, "HISS": 0.01, "r²SCAN": 0.0}]}, {"quantity": "the classical barrier to capturing a hole, in eV, where the level is in the gap and the curves give one under 2.5", "methods_and_checks": ["DFT, in supercells of 120 to 224 sites, with the screened hybrid HSE06, r²SCAN with 1/ε∞ of exact exchange (DD-r²SCAN), the middle-range hybrid HISS and plain r²SCAN. Each has its own band edges and its own curves, along the line between the two charges' minima. A small v is a vacancy. These missed their lab check: half of 16 in HSE06 were 0.12 to 2.3 eV where the measured activation energy is under 0.09, so a high one doesn't show that the real capture is slow."], "members": [{"member": "(+3/+2)", "note": "It lies on site 2 of O's 2 kinds (3 Hf at a mean 2.08 Å in the crystal). Its own record has further notes. In S_O–F_i(+3), S has left its site. In S_O–F_i(+2), S has left its site.", "HSE06": 0.06, "r²SCAN": 0.08}, {"member": "(+2/+1)", "note": "It lies on site 2 of O's 2 kinds (3 Hf at a mean 2.08 Å in the crystal). Its own record has further notes. In S_O–F_i(+2), S has left its site. In S_O–F_i(+1), S has left its site.", "r²SCAN": 0.0}, {"member": "(+1/0)", "note": "It lies on site 2 of O's 2 kinds (3 Hf at a mean 2.08 Å in the crystal). 0 is never the stable charge. Its own record has further notes. In S_O–F_i(+1), S has left its site. In S_O–F_i(0), S has left its site.", "r²SCAN": 0.05}]}]}